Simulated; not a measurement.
{"property": "hyperfine couplings of a paramagnetic defect, as ESR and ENDOR would see them", "host": "α-Al₂O₃", "formula": "Al2O3", "defect": "Ca on a site of Al next to Hf on a site of Al", "symbol": "Ca_Al–Hf_Al", "charge": 2, "spin_S": "1", "method": "Every coupling is calculated by DFT, and not measured, in the plane-wave PAW program VASP 6.6.1 (a patched build), with the tensors as in Szász, Hornos, Marsman and Gali (Phys. Rev. B 88, 075202). Each is under its method's name: the screened hybrid HSE06; DD-PBE0, an unscreened hybrid with a share of 1/ε∞ = 0.322 of exact exchange (with ε∞ from r²SCAN in our DFT code); the meta-GGA r²SCAN; or the GGA PBEsol. With less exact exchange a trapped carrier tends to spread further. The cell has 190 sites, on r²SCAN's lattice from our DFT code, with the Γ point alone, a cutoff of 400 eV and the PAW files Al_GW, Ca_sv_GW, Hf_sv and O. The starting structure and the spin came from an earlier search over sites, shapes and spins, in r²SCAN and HSE06 in our DFT code. HSE06 relaxed it at that spin, aiming at forces under 0.05 eV/Å. Each method was then made self-consistent at that one structure and spin, from HSE06's orbitals. The contact term includes VASP's perturbative term for the core's polarisation at O, which VASP finds with a GGA's potential in every method. It leaves out the frozen core's polarisation at Al, Ca and Hf. No quadrupole coupling is given for Hf, as the field gradient there depends too much on the PAW file or on spin–orbit coupling. No zero-field splitting is given, since this method can't give one for spins on heavier atoms or on separate anions. The calculation is scalar-relativistic, with no spin–orbit coupling, and so has no g shift and no orbital term. It has no vibrations either. Nuclear spins, moments and abundances are from EasySpin's table, after Stone (IAEA INDC(NDS)-0658 and 0650).", "lab_check": "For nuclei other than transition-metal guests' own, the method passed its check against 73 measured couplings of 45 centres: HSE06's median error in a coupling's size was 7%, with 65 within 30%. DD-PBE0's was 7%, r²SCAN's 10% and PBEsol's 19%. HSE06's median error in 16 measured quadrupole couplings' sizes was 8%, and 58 of 71 centres had the point group of their source's model. Signs weren't checked, and many of the measured values were read from abstracts or from others' tables. Another 8 measured centres have no finished calculation.", "known_error": "In tests in HSE06 on a few centres, the largest coupling of the atom with the most spin changed by up to 7% in a cell twice as large (5 centres, in SiC, AlN, Si₃N₄ and HfO₂), by up to 3% with a higher cutoff and finer grids (9 centres), and by under 1% when relaxed further (10). In the first two of those tests, weaker couplings changed by up to 11% and 6%. All of those were at the Γ point. For five more centres in smaller cells of InGaZnO₄, In₂O₃ and ZnO, three of them at a mean-value point, the higher cutoff and finer grids changed none by over 4%. In narrower gaps the spin reaches further, and the errors are larger: for Se⁺ in Si, in PBEsol, 512 sites on a mesh changed the nearest Si's coupling by about 20%, and a weaker one by over a factor of two. Each PAW file was tested on a few small radicals or free ions, against all-electron X2C in PySCF in the same functional, with the coupling's operator by our own code. Each isotope below has VASP's error in a for the worst test with s-like spin, and for the worst with pure p or d spin, whose a comes from polarisation alone, where there was such a test. Those errors are percentages of the all-electron HSE06 value, and a positive one lies on the side away from zero. With p or d spin, much of r²SCAN's and PBEsol's difference from HSE06 in a is this error in the core's treatment, so b and the atoms' spins compare the functionals more fairly. The field gradients weren't tested in that way. Quadrupole couplings of B, Zn, Ga, Ge and In may be somewhat off. Searching 61 defects again, with three times the random moves, found a lower state at 7 of their 183 stable charges (4%).", "definitions": "Couplings are for H = S·A·I, with the state's whole spin S, and include the sign of the isotope's magnetic moment. The isotropic part a is the contact term. The axial part b is half of the dipolar principal value of largest size, so an axial tensor has a + 2b along its axis and a − b across it. At g = 2, 28.0 MHz splits a line by 1 mT. Vzz is the electric field gradient's principal value of largest size, and η is |Vxx − Vyy|/|Vzz|. In the methods other than HSE06, b and Vzz are from the principal values whose axes lie nearest to HSE06's. An atom's spin is the net spin, in electrons, of all the space that is nearer to it than to any other atom, so a vacancy's is shared among its neighbours. The parts by angular momentum are those within its PAW sphere, which misses much of a diffuse orbital and can take in some of a neighbour's. Places are in Å from the defect's middle. They and the axes are in the Cartesian frame of the primitive cell below. A small v is a vacancy.", "notes": ["The quadrupole coupling of Al may be somewhat too small, through its PAW file."], "structure_in_HSE06": {"in_words": "One Ca lies 0.43 Å from a 6-fold site of Al, with 6 O at 2.06 to 2.38 Å. One Hf lies on a 6-fold site of Al, with 6 O at 2.00 to 2.08 Å. Those two atoms are 3.07 Å apart.", "atoms_as_element_x_y_z_spin": ["Ca 0.03 0.03 1.53 0.03", "Hf -0.03 -0.03 -1.53 0.00", "O -0.82 -1.63 -2.42 0.00", "O -1.01 1.47 -2.43 0.00", "O 1.77 0.08 -2.43 0.00", "O -1.10 -1.64 1.99 0.00", "O -1.60 0.02 -0.20 0.01", "O 0.76 -1.41 -0.21 0.00", "O 0.81 1.35 -0.22 0.00", "O 2.10 -0.23 2.01 0.39", "O -0.91 1.90 2.00 0.44", "O -0.79 4.02 1.86 0.48", "O 3.89 -1.40 1.85 0.52"]}, "spin_on_all_atoms_by_element": {"HSE06": {"Al": -0.03, "Ca": 0.03, "Hf": 0.0, "O": 2.0}, "DD-PBE0": {"Al": -0.04, "Ca": 0.03, "Hf": 0.0, "O": 2.01}, "r²SCAN": {"Al": -0.03, "Ca": 0.03, "Hf": 0.0, "O": 2.0}, "PBEsol": {"Al": -0.01, "Ca": 0.03, "Hf": 0.0, "O": 1.98}}, "isotopes": {"⁴³Ca": {"I": "7/2", "γ/2π_MHz/T": -2.869, "Q_barn": -0.0408, "natural_abundance_percent": 0.135, "tests_on_radicals": {"with s-like spin": {"all_electron_a_in_HSE06_MHz": -299, "VASP's_error_percent": {"HSE06": 2, "r²SCAN": 3, "PBEsol": 3}}, "VASP's_error_in_b_in_HSE06_percent": -3}}, "¹⁷⁷Hf": {"I": "7/2", "γ/2π_MHz/T": 1.728, "Q_barn": 3.37, "natural_abundance_percent": 18.6, "tests_on_radicals": {"with pure d spin": "none", "with s-like spin": {"all_electron_a_in_HSE06_MHz": 511, "VASP's_error_percent": {"HSE06": 10, "r²SCAN": 10, "PBEsol": 12}}, "VASP's_error_in_b_in_HSE06_percent": -7}}, "¹⁷O": {"I": "5/2", "γ/2π_MHz/T": -5.774, "Q_barn": -0.0256, "natural_abundance_percent": 0.038, "tests_on_radicals": {"with s-like spin": {"all_electron_a_in_HSE06_MHz": -275, "VASP's_error_percent": {"HSE06": 3, "r²SCAN": 15, "PBEsol": 6}}, "with pure p spin": {"all_electron_a_in_HSE06_MHz": -58.8, "VASP's_error_percent": {"HSE06": 5, "r²SCAN": 69, "PBEsol": 19}}, "VASP's_error_in_b_in_HSE06_percent": 2}}, "²⁷Al": {"I": "5/2", "γ/2π_MHz/T": 11.103, "Q_barn": 0.1466, "natural_abundance_percent": 100.0, "tests_on_radicals": {"with s-like spin": {"all_electron_a_in_HSE06_MHz": 640, "VASP's_error_percent": {"HSE06": -1, "r²SCAN": -5, "PBEsol": 0}}, "with pure p spin": {"all_electron_a_in_HSE06_MHz": -118, "VASP's_error_percent": {"HSE06": 4, "r²SCAN": 11, "PBEsol": -4}}, "VASP's_error_in_b_in_HSE06_percent": 0}}}, "about_the_shells": "No symmetry was imposed on the runs. The approximate point group has those of the crystal's operations that keep the nearby atoms within 0.07 Å (0.2 Å in a flexible network, if its bonds match), and the main spins and their couplings within 15%, in HSE06 or on a mesh if one was run. Spins and tensors are averaged over it, since the supercell and its k-point often have less symmetry than the defect. Where they split like nuclei by more than that, the group found is too low. A shell is the nuclei of one element that lie about as far from the defect's middle and whose principal values match within about 5% of the largest, by symmetry or by chance. Its values are their mean, and its place, neighbours and axis are those of one of them. Only the defect's own atoms, those with the most spin and the most strongly coupled are given, and none that lies nearly as close to the defect's image in the next cell. The values are for one frozen structure, whose spin can be gathered on fewer atoms than ESR finds. A real centre that hops or tunnels between like distortions shows their average, and one on another of the host's sites may differ.", "approximate_point_group": "C1", "shells": [{"nucleus": "⁴³Ca", "count": 1, "role": "the defect's own", "place_Å": "0.03 0.03 1.53", "from_the_nearest_atom_with_the_most_spin_Å": 4.13, "neighbours": "6 O at 2.06 to 2.38 Å", "spin_on_each_atom": {"HSE06": 0.03, "DD-PBE0": 0.029, "r²SCAN": 0.03, "PBEsol": 0.032}, "spin_in_its_sphere_in_HSE06": {"s": 0.008, "p": 0.01, "d": 0.018}, "isotropic_a_MHz": {"HSE06": -12.7, "DD-PBE0": -13.1, "r²SCAN": -11.6, "PBEsol": -7.7}, "axial_b_MHz": {"HSE06": -1.74, "DD-PBE0": -1.73, "r²SCAN": -1.72, "PBEsol": -1.66}, "principal_values_in_HSE06_MHz": [-16.2, -12.4, -9.63], "axis_of_b_in_HSE06": "0.85 -0.53 -0.01", "quadrupole_coupling_eQVzz/h_MHz": {"HSE06": 4.59, "DD-PBE0": 4.62, "r²SCAN": 4.43, "PBEsol": 4.21}, "η_in_HSE06": 0.86}, {"nucleus": "¹⁷⁷Hf", "count": 1, "role": "the defect's own", "place_Å": "-0.03 -0.03 -1.53", "from_the_nearest_atom_with_the_most_spin_Å": 5.36, "neighbours": "6 O at 2.00 to 2.08 Å", "spin_on_each_atom": {"HSE06": 0.0, "DD-PBE0": 0.0, "r²SCAN": 0.0, "PBEsol": 0.0}, "isotropic_a_MHz": {"HSE06": -0.18, "DD-PBE0": -0.13, "r²SCAN": -0.37, "PBEsol": -0.53}, "axial_b_MHz": {"HSE06": 0.02, "DD-PBE0": 0.02, "r²SCAN": 0.02, "PBEsol": 0.03}, "principal_values_in_HSE06_MHz": [-0.21, -0.19, -0.14]}, {"nucleus": "¹⁷O", "count": 1, "role": "the one with the most spin in HSE06", "place_Å": "3.89 -1.40 1.85", "neighbours": "4 Al at 1.87 to 2.20 Å and 1 O at 2.14 Å", "spin_on_each_atom": {"HSE06": 0.524, "DD-PBE0": 0.545, "r²SCAN": 0.472, "PBEsol": 0.415}, "spin_in_its_sphere_in_HSE06": {"s": 0.011, "p": 0.448}, "isotropic_a_MHz": {"HSE06": -28.3, "DD-PBE0": -31.3, "r²SCAN": -39.0, "PBEsol": -16.5}, "core's_part_of_a_in_HSE06_MHz": 36.2, "axial_b_MHz": {"HSE06": -43.0, "DD-PBE0": -44.8, "r²SCAN": -39.0, "PBEsol": -33.3}, "principal_values_in_HSE06_MHz": [-114, 14.8, 14.7], "axis_of_b_in_HSE06": "0.75 -0.54 -0.37", "quadrupole_coupling_eQVzz/h_MHz": {"HSE06": -8.99, "DD-PBE0": -9.49, "r²SCAN": -7.82, "PBEsol": -6.42}, "η_in_HSE06": 0.36}, {"nucleus": "¹⁷O", "count": 1, "place_Å": "-0.79 4.02 1.86", "from_the_nearest_atom_with_the_most_spin_Å": 7.15, "neighbours": "4 Al at 1.88 to 2.16 Å and 1 O at 2.13 Å", "spin_on_each_atom": {"HSE06": 0.477, "DD-PBE0": 0.491, "r²SCAN": 0.434, "PBEsol": 0.388}, "spin_in_its_sphere_in_HSE06": {"s": 0.011, "p": 0.409}, "isotropic_a_MHz": {"HSE06": -29.4, "DD-PBE0": -32.6, "r²SCAN": -38.4, "PBEsol": -17.4}, "core's_part_of_a_in_HSE06_MHz": 33.1, "axial_b_MHz": {"HSE06": -39.4, "DD-PBE0": -40.7, "r²SCAN": -36.0, "PBEsol": -31.2}, "principal_values_in_HSE06_MHz": [-108, 10.1, 9.96], "axis_of_b_in_HSE06": "0.10 0.94 -0.33", "quadrupole_coupling_eQVzz/h_MHz": {"HSE06": -8.17, "DD-PBE0": -8.52, "r²SCAN": -7.16, "PBEsol": -5.97}, "η_in_HSE06": 0.39}, {"nucleus": "¹⁷O", "count": 1, "place_Å": "-0.91 1.90 2.00", "from_the_nearest_atom_with_the_most_spin_Å": 5.83, "neighbours": "3 Al at 1.87 to 1.94 Å, 1 O at 2.13 Å and 1 Ca at 2.14 Å", "spin_on_each_atom": {"HSE06": 0.44, "DD-PBE0": 0.449, "r²SCAN": 0.414, "PBEsol": 0.373}, "spin_in_its_sphere_in_HSE06": {"s": 0.011, "p": 0.379}, "isotropic_a_MHz": {"HSE06": -34.3, "DD-PBE0": -37.4, "r²SCAN": -41.9, "PBEsol": -22.9}, "core's_part_of_a_in_HSE06_MHz": 30.6, "axial_b_MHz": {"HSE06": -36.7, "DD-PBE0": -37.6, "r²SCAN": -34.6, "PBEsol": -30.1}, "principal_values_in_HSE06_MHz": [-108, 2.48, 2.31], "axis_of_b_in_HSE06": "-0.18 0.98 -0.02", "quadrupole_coupling_eQVzz/h_MHz": {"HSE06": -6.96, "DD-PBE0": -7.23, "r²SCAN": -6.2, "PBEsol": -5.09}, "η_in_HSE06": 0.28}, {"nucleus": "¹⁷O", "count": 1, "place_Å": "2.10 -0.23 2.01", "from_the_nearest_atom_with_the_most_spin_Å": 2.14, "neighbours": "3 Al at 1.86 to 1.93 Å and 1 Ca at 2.14 Å", "spin_on_each_atom": {"HSE06": 0.393, "DD-PBE0": 0.394, "r²SCAN": 0.377, "PBEsol": 0.345}, "spin_in_its_sphere_in_HSE06": {"s": 0.011, "p": 0.34}, "isotropic_a_MHz": {"HSE06": -32.9, "DD-PBE0": -35.7, "r²SCAN": -39.3, "PBEsol": -22.1}, "core's_part_of_a_in_HSE06_MHz": 27.5, "axial_b_MHz": {"HSE06": -33.0, "DD-PBE0": -33.3, "r²SCAN": -31.6, "PBEsol": -27.9}, "principal_values_in_HSE06_MHz": [-98.9, 0.27, 0.07], "axis_of_b_in_HSE06": "0.94 -0.34 -0.02", "quadrupole_coupling_eQVzz/h_MHz": {"HSE06": -6.05, "DD-PBE0": -6.17, "r²SCAN": -5.45, "PBEsol": -4.55}, "η_in_HSE06": 0.28}, {"nucleus": "²⁷Al", "count": 1, "place_Å": "0.02 2.72 3.39", "from_the_nearest_atom_with_the_most_spin_Å": 5.86, "neighbours": "6 O at 1.79 to 2.16 Å", "spin_on_each_atom": {"HSE06": -0.007, "DD-PBE0": -0.008, "r²SCAN": -0.005, "PBEsol": -0.002}, "spin_in_its_sphere_in_HSE06": {"s": -0.003, "p": -0.004, "d": -0.001}, "isotropic_a_MHz": {"HSE06": -12.0, "DD-PBE0": -13.4, "r²SCAN": -9.2, "PBEsol": -6.98}, "axial_b_MHz": {"HSE06": 0.28, "DD-PBE0": 0.33, "r²SCAN": 0.16, "PBEsol": 0.09}, "principal_values_in_HSE06_MHz": [-12.4, -12.1, -11.5], "axis_of_b_in_HSE06": "0.13 0.90 0.42", "quadrupole_coupling_eQVzz/h_MHz": {"HSE06": -7.03, "DD-PBE0": -7.02, "r²SCAN": -6.95, "PBEsol": -7.09}, "η_in_HSE06": 0.87}, {"nucleus": "²⁷Al", "count": 1, "place_Å": "2.34 -1.45 3.40", "from_the_nearest_atom_with_the_most_spin_Å": 2.2, "neighbours": "6 O at 1.79 to 2.20 Å", "spin_on_each_atom": {"HSE06": -0.006, "DD-PBE0": -0.008, "r²SCAN": -0.005, "PBEsol": -0.002}, "spin_in_its_sphere_in_HSE06": {"s": -0.003, "p": -0.004, "d": -0.001}, "isotropic_a_MHz": {"HSE06": -11.2, "DD-PBE0": -12.5, "r²SCAN": -8.71, "PBEsol": -6.74}, "axial_b_MHz": {"HSE06": 0.26, "DD-PBE0": 0.3, "r²SCAN": 0.16, "PBEsol": 0.07}, "principal_values_in_HSE06_MHz": [-11.6, -11.3, -10.7], "axis_of_b_in_HSE06": "-0.55 0.71 -0.43", "quadrupole_coupling_eQVzz/h_MHz": {"HSE06": -6.78, "DD-PBE0": -6.79, "r²SCAN": -6.68, "PBEsol": -6.8}, "η_in_HSE06": 0.82}], "agreement_between_methods": {"about": "Each is against HSE06. The overlap is 1 − Σ|s − s′|/Σ(|s| + |s′|) over all atoms, and is 1 where their spins are the same. The counts and the mean are over the shells above that have a principal value of 5 MHz or more in HSE06, and the mean is of the changes' sizes, in the principal value whose axis lies nearest to that of HSE06's largest.", "DD-PBE0": {"overlap_of_the_atoms'_spins": 0.98, "shells_with_the_same_sign_of_a": "7 of 7", "same_strongest_shell": true, "mean_change_in_the_largest_principal_value_percent": 6}, "r²SCAN": {"overlap_of_the_atoms'_spins": 0.93, "shells_with_the_same_sign_of_a": "7 of 7", "same_strongest_shell": true, "mean_change_in_the_largest_principal_value_percent": 9}, "PBEsol": {"overlap_of_the_atoms'_spins": 0.85, "shells_with_the_same_sign_of_a": "7 of 7", "same_strongest_shell": true, "mean_change_in_the_largest_principal_value_percent": 29}}, "host_crystal": {"space_group": "R-3c", "primitive_cell_Å": ["-4.7596 0.0000 0.0000", "2.3798 -4.1219 0.0000", "-2.3798 1.3740 4.3321"], "supercell_matrix": [[-2, -3, -1], [0, 2, -1], [3, 0, -1]], "nearest_image_Å": 12.7}, "run_times": ["a rough start in PBEsol or PBEsol+U, an HSE06 relaxation, and the couplings in HSE06 and then in the three other methods, in VASP (190 atoms): 3,566 s on 16 vCPUs (Intel Xeon)."]}